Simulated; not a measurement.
{"formula": "In7AlSb8", "space_group": "F-43m", "property": "Mössbauer parameters", "of": {"nucleus": "121Sb"}, "method": {"name": "r²SCAN+rVV10", "program": "dft", "known_error": "In our tests its isomer shifts missed 16 measured ones by 0.5 mm/s on average, and its quadrupole couplings missed 83 measured ones of various elements, three of them Sb's, by 10% in the median."}, "notes": ["The parameters are for atoms at rest. Velocities are for the γ ray of 37.13 keV. The coupling is eQVzz, for the ground level's tabulated quadrupole moment Q of −543 mb (Stone, IAEA, INDC(NDS)-0833, 2021). A site's number counts its element's sites in the structure's order.", "The isomer shift is against InSb, from the density at the nucleus by a straight line that is fitted to the measured shifts of 16 sites. In our tests that line put InSb itself at +0.47 mm/s, and not at zero. How well it ranks similar crystals hasn't been tested.", "Spin–orbit coupling is left out, which can move the gradients at and beside In and Sb. In our tests it moved some heavy elements' by next to nothing, and Bi's in Bi₂Se₃ by over half.", "The remaining notes are on the crystal's structure and ground state.", "The ground state's two gaps alone don't show whether spin–orbit coupling has inverted the bands.", "With spin–orbit coupling a gap in r²SCAN+rVV10 is usually too narrow, unless the bands are inverted, so it needn't be nearer the real one than the gap without."], "caution": "The crystal's structure or ground state is in some doubt; see the notes after the results.", "values": {"sites": {"Sb1": {"isomer_shift_mm_per_s": 0.66, "quadrupole_coupling_mm_per_s": 0.89, "Vzz_1e21_V_per_m2": -2.04, "asymmetry": 0, "Vzz_axis": "along ⟨111⟩ (towards a neighbouring Al)"}, "Sb2": {"isomer_shift_mm_per_s": 0.55, "quadrupole_coupling_mm_per_s": 0.15, "Vzz_1e21_V_per_m2": -0.35, "asymmetry": 0, "Vzz_axis": "along ⟨111⟩ (towards a neighbouring In)"}}, "mean_isomer_shift_mm_per_s": 0.61}, "structure": {"cell": {"a": 12.947}, "sites": [["In", "4a", 0, 0, 0], ["In", "24g", 0.0008, 0.25, 0.25], ["Al", "4b", 0.5, 0.5, 0.5], ["Sb", "16e", 0.3792, 0.3792, 0.3792], ["Sb", "16e", 0.875, 0.875, 0.875]], "relaxed_in": "r²SCAN+rVV10", "starting_structure": "an ordered model of a disordered alloy, made by putting other elements into a structure from the Materials Project or the Crystallography Open Database and relaxing it with the learned potential PET-OMat"}, "ground_state": {"method": "r²SCAN+rVV10", "program": "dft", "energy_above_hull_meV_per_atom": 5, "magnetic_order": "none"}, "notes_on_the_results": {"notes": ["By Löwdin's projections, Sb1's valence shell holds 1.46 s and 3.53 p electrons, of which the p orbital along the axis of Vzz holds 1.18 electrons, and the two across it 1.18 each on average; Sb2's valence shell holds 1.46 s and 3.52 p electrons, of which the p orbital along the axis of Vzz holds 1.18 electrons, and the two across it 1.17 each on average. These counts move charge from anions to cations, so they compare only between sites with like neighbours, and to about 0.03 electron. In our tests an imbalance of under 0.2 electron followed the gradient poorly. In a few test crystals an s electron was worth about −19 mm/s of shift, and a p electron +1.", "The remaining notes are on the crystal's structure and ground state.", "In r²SCAN+rVV10, a gap as narrow as this crystal's is often half the real one, or less."]}, "run_times": {"this_property": ["r²SCAN+rVV10 single point with electric field gradients (16 atoms, 4×4×4 k-mesh): 14 s on 4 vCPUs (AMD EPYC).", "r²SCAN+rVV10 single point (16 atoms, 4×4×4 k-mesh): 20 s on 4 vCPUs (AMD EPYC).", "Together these used 2.3 vCPU-minutes."]}}